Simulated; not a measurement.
{"formula": "LiBa4W2N7", "space_group": "P2/c", "property": "band gap under pressure", "method": {"name": "r²SCAN, from cells of slightly less and more volume with the shape and atoms relaxed, at 0 K", "program": "dft", "known_error": "In our tests of r²SCAN on nine mostly stiff crystals without moments, the gap's dE/d ln V was on average 1.0 eV from the measured one and its dE/dP 7 meV per GPa, though a soft crystal's error per GPa can be many times that."}, "notes": ["The slopes leave out spin–orbit coupling, which can change them.", "The remaining notes are on the crystal's structure and ground state.", "The gap in r²SCAN is typically 20 to 30% too narrow, by our tests."], "caution": "Some of these results are doubtful; see the notes after them.", "structure": {"cell": {"a": 10.42, "b": 6.48, "c": 17.314, "beta": 117.3}, "sites": [["Li", "4g", 0.1339, 0.0396, 0.2611], ["Ba", "2e", 0, 0.5124, 0.25], ["Ba", "2f", 0.5, 0.8068, 0.25], ["Ba", "4g", 0.1958, 0.3541, 0.1206], ["Ba", "4g", 0.243, 0.2222, 0.4839], ["Ba", "4g", 0.3469, 0.2705, 0.9253], ["W", "4g", 0.0188, 0.1685, 0.5977], ["W", "4g", 0.4523, 0.2727, 0.3455], ["N", "2a", 0, 0, 0], ["N", "2f", 0.5, 0.2601, 0.25], ["N", "4g", 0.0675, 0.0257, 0.8472], ["N", "4g", 0.0755, 0.4205, 0.9347], ["N", "4g", 0.2084, 0.2215, 0.6745], ["N", "4g", 0.2556, 0.3144, 0.3066], ["N", "4g", 0.4447, 0.4881, 0.0832], ["N", "4g", 0.4811, 0.033, 0.091]], "relaxed_in": "r²SCAN", "starting_structure": "a measured one from the Crystallography Open Database"}, "values": {"gap_slope_with_pressure_meV_per_GPa": null, "gap_slope_with_log_volume_eV": null, "least_direct_gap_slope_with_log_volume_eV": null, "hydrostatic_bulk_modulus_GPa": null}, "ground_state": {"method": "r²SCAN", "program": "dft", "energy_above_hull_meV_per_atom": 0, "band_gap_eV": 2.38, "band_gap_with_spin_orbit_eV": 2.37, "magnetic_order": "none"}, "notes_on_the_results": {"notes": ["Under pressure the structure rearranges, with atoms moving by up to 0.15 Å, so the numbers that follow may be far off, and don't count as results. With 2% less and more volume (steps of 0.02 in ln V), and the shape and atoms relaxed, the pressure changes by +1.41 and −1.15 GPa, which is a bulk modulus of 64.0 GPa. Each 1% of volume changes a by 0.11%, b by 0.40% and c by 0.47%, and the angles too. The r²SCAN gap changes by −11 meV when squeezed and by +25 meV when stretched. Those make no single slope. The squeezed side alone gives a dE/d ln V of 0.56 eV and the stretched side 1.25, and neither counts as a result. The least direct gap changes by −9 meV when squeezed and by +29 meV when stretched. Those make no single slope. The squeezed side alone gives a dE/d ln V of 0.47 eV and the stretched side 1.47, and neither counts as a result."]}, "run_times": {"this_property": ["r²SCAN relaxation in a fixed cell, 9 runs (56 atoms, 36 k-points): from 24 s (3 steps) to 3.7 min (5 steps) on 16 vCPUs, summing to 16 min.", "r²SCAN single point with band energies, 3 runs (56 atoms, 12 k-points): from 49 s (bands at 41 k-points) to 59 s (bands at 33 k-points) on 16 vCPUs (Intel Xeon), summing to 2.6 min.", "Together these used 4.8 vCPU-hours."]}}